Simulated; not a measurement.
{"formula": "Ti2GeSi3", "space_group": "C222_1", "property": "dilute substitutional solute", "of": {"solute": "Ru"}, "method": {"name": "r²SCAN supercell, relaxed in a fixed cell and corrected for its strain", "program": "dft", "known_error": "In pure non-magnetic metals, plain r²SCAN missed 22 measured heats of solution by 0.13 eV on average and up to 0.5, 32 changes of volume by 0.6 Å³ and up to 3.8, with transition metals' the worst, and 18 bindings with a vacancy by 0.07 eV and up to 0.2, and all three heats at saturation were 0.3 to 0.7 eV too high; no compound was checked."}, "notes": ["One atom of Ru took the place of one of Ti or Ge or Si in a supercell of 48 atoms that repeats every 9.6 Å, and the atoms were relaxed in the fixed cell. Each of five unlike sites was calculated.", "No site between the atoms was calculated. Each relaxation kept its starting symmetry, so a lower form with less would have been missed. Zero-point motion and the entropy of vibrations are left out.", "An element's sites are numbered in the order in which the structure lists them."], "values": {"replaces": "Ti", "site": ["Ti", "4b", 0, 0.751, 0.25], "heat_of_solution_from_its_element_eV": -0.87, "chemical_potential_of_the_replaced_atom_for_that_heat_from_its_element_eV": -1.54, "heat_of_solution_at_saturation_eV": 0.73, "change_of_volume_Å3_per_solute_atom": -5.3}, "structure": {"cell": {"a": 4.843, "b": 8.335, "c": 8.581}, "sites": [["Ti", "4a", 0.2472, 0, 0], ["Ti", "4b", 0, 0.751, 0.25], ["Ge", "4b", 0, 0.4146, 0.25], ["Si", "4b", 0, 0.0873, 0.25], ["Si", "8c", 0.244, 0.1638, 0.4968]], "relaxed_in": "r²SCAN", "starting_structure": "an ordered model of a disordered alloy, made by putting other elements into a structure from the Materials Project or the Crystallography Open Database and relaxing it with the learned potential PET-OMat"}, "ground_state": {"method": "r²SCAN", "program": "dft", "energy_above_hull_meV_per_atom": 65, "magnetic_order": "none"}, "notes_on_the_results": {"notes": ["Its heat of solution on Ti2 is −0.87 eV, counted from hcp Ru (space group P6_3/mmc), so dissolving it gives off heat. That is for the growth of the host that favours the solute most, with a chemical potential, counted from the element at 0 K, of −1.54 eV for Ti, in equilibrium with elemental Ge and solid TiSi₂ from the Materials Project. It would be −0.80 eV on Ti1, 0.88 eV on Ge, 1.16 eV on Si1 and 1.17 eV on Si2, in the growth that favours each. At saturation the heat on Ti2 is 0.73 eV, with chemical potentials, counted from the elements at 0 K, of −1.60 eV for Ru and −1.54 eV for Ti, in equilibrium with elemental Ge, solid TiSi from the Materials Project and solid RuSi₂ from the Materials Project. The higher that is, the less dissolves. The host lies 65 meV per atom above its competing phases, which set the chemical potentials. Its own atoms' are on average that much higher, and one element's may be several times that, which would shift the heats.", "Relaxing moves the nearest atoms: 7 Si by under 0.01 Å on average; 3 Ge by 0.03 Å outwards on average. By the cell's stress and the host's bulk modulus, each atom of Ru would shrink the crystal by 5.3 Å³, or 37% of a mean atom's volume. For the fixed cell's strain, 0.01 eV has been taken off its energy there. The Ru has next to no moment."]}, "run_times": {"this_property": ["Choice of a supercell: 3 s on 16 vCPUs (AMD EPYC).", "r²SCAN single point, 13 runs: from 13 s (12 atoms, 864 k-points) to 3.3 min (48 atoms, 6×6×6 k-mesh) on 16 vCPUs (AMD EPYC), summing to 20 min.", "r²SCAN relaxation in a fixed cell, 10 runs (48 atoms, 3×3×3 k-mesh): from 30 s (5 steps) to 76 s (8 steps) on 16 vCPUs (AMD EPYC), summing to 7.2 min.", "Together these used 7.2 vCPU-hours.", "Its runs, timed or not, include those on the perfect crystal, but not any shared ones behind its elements' energies and its competing phases."]}}